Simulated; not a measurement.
{"formula": "ZnP3O9", "space_group": "Cc", "property": "electric field gradients and quadrupole couplings", "method": {"name": "r²SCAN", "program": "dft", "known_error": "In our tests on 74 crystals, none a known magnet or with a U, 83 quadrupole couplings lay typically 10% from the measured ones, but small ones can be far off, and in four salts with nearly degenerate d orbitals Fe's Mössbauer splittings were mostly 1.6 to 3 times too large."}, "notes": ["The gradients are for atoms at rest. Vzz is the tensor's principal value of largest size. A coupling is the size of eQVzz/h, for the isotope's tabulated quadrupole moment Q (Stone, IAEA, INDC(NDS)-0833, 2021). A site's number counts its element's sites in the structure's order.", "The gradients are those of the magnetic state, whose order, uneven filling of the orbitals or slight distortion can give a site a gradient or an asymmetry that the structure's symmetry forbids. Where it makes a site's atoms differ, the largest is given. An NQR line leaves out the hyperfine field of that order, which would split it.", "The remaining notes are on the crystal's structure and ground state.", "r²SCAN can give a metal moments that are too large, or that the real one lacks, and can choose the wrong order."], "caution": "Some of these results are doubtful; see the notes after them.", "values": {"sites": {"Zn": {"Vzz_1e21_V_per_m2": 1.52, "asymmetry": 0.94, "Vzz_axis": "towards a neighbouring O", "isotope": "67Zn", "quadrupole_coupling_size_MHz": 4.47, "highest_NQR_line_MHz": 1.19}, "P1": {"Vzz_1e21_V_per_m2": -6.7, "asymmetry": 0.58}, "P2": {"Vzz_1e21_V_per_m2": -7.02, "asymmetry": 0.78}, "P3": {"Vzz_1e21_V_per_m2": -6.75, "asymmetry": 0.56}, "O1": {"Vzz_1e21_V_per_m2": 9.0, "asymmetry": 0.68, "isotope": "17O", "quadrupole_coupling_size_MHz": 5.57, "highest_NQR_line_MHz": 1.55}, "O2": {"Vzz_1e21_V_per_m2": 7.29, "asymmetry": 0.77, "isotope": "17O", "quadrupole_coupling_size_MHz": 4.51, "highest_NQR_line_MHz": 1.24}, "O3": {"Vzz_1e21_V_per_m2": 8.51, "asymmetry": 0.67, "isotope": "17O", "quadrupole_coupling_size_MHz": 5.27, "highest_NQR_line_MHz": 1.47}, "O4": {"Vzz_1e21_V_per_m2": 14.3, "asymmetry": 0.2, "isotope": "17O", "quadrupole_coupling_size_MHz": 8.82, "highest_NQR_line_MHz": 2.63}, "O5": {"Vzz_1e21_V_per_m2": 14.1, "asymmetry": 0.34, "isotope": "17O", "quadrupole_coupling_size_MHz": 8.73, "highest_NQR_line_MHz": 2.56}, "O6": {"Vzz_1e21_V_per_m2": 14.0, "asymmetry": 0.31, "isotope": "17O", "quadrupole_coupling_size_MHz": 8.68, "highest_NQR_line_MHz": 2.56}, "O7": {"Vzz_1e21_V_per_m2": 8.38, "asymmetry": 0.43, "isotope": "17O", "quadrupole_coupling_size_MHz": 5.19, "highest_NQR_line_MHz": 1.5}, "O8": {"Vzz_1e21_V_per_m2": -8.0, "asymmetry": 0.74, "isotope": "17O", "quadrupole_coupling_size_MHz": 4.95, "highest_NQR_line_MHz": 1.37}, "O9": {"Vzz_1e21_V_per_m2": 8.46, "asymmetry": 0.75, "isotope": "17O", "quadrupole_coupling_size_MHz": 5.24, "highest_NQR_line_MHz": 1.44}}}, "structure": {"cell": {"a": 13.198, "b": 6.543, "c": 9.442, "beta": 127.51}, "sites": [["Zn", "4a", 0, 0.2331, 0], ["P", "4a", 0.1394, 0.4147, 0.825], ["P", "4a", 0.2567, 0.0624, 0.7701], ["P", "4a", 0.3579, 0.3951, 0.6727], ["O", "4a", 0.0363, 0.3422, 0.8331], ["O", "4a", 0.096, 0.4877, 0.1527], ["O", "4a", 0.1347, 0.0073, 0.1012], ["O", "4a", 0.2273, 0.4248, 0.4787], ["O", "4a", 0.2359, 0.2346, 0.8709], ["O", "4a", 0.3379, 0.1748, 0.7206], ["O", "4a", 0.3402, 0.0935, 0.4083], ["O", "4a", 0.3644, 0.4504, 0.2943], ["O", "4a", 0.4698, 0.3875, 0.6708]], "relaxed_in": "r²SCAN", "starting_structure": "a calculated one from the Alexandria database"}, "ground_state": {"method": "r²SCAN", "program": "dft", "energy_above_hull_meV_per_atom": 98, "magnetic_order": "ferromagnetic"}, "notes_on_the_results": {"notes": ["At P1, P2, P3, O1, O2, O3, O4, O5, O6, O7, O8 and O9, a coarser mesh of k-points may change the gradient by up to a quarter, or by 0.04 × 10²¹ V/m² where it is small.", "Where the asymmetry is near 1, Vzz's sign and axis say little.", "The remaining notes are on the crystal's structure and ground state.", "The ground state's Fermi level lies about 0.3 eV below a gap of about 5.8 eV, with 2 holes between them for every 26 atoms. The crystal's carriers and moments are those of holes in its anions' p bands. A functional without exact exchange spreads such holes too far, and so can a hybrid on the same symmetric structure. A real crystal would probably trap them, on single anions or in bonds between two, and not be a magnetic metal."]}, "run_times": {"this_property": ["r²SCAN single point with electric field gradients, 2 runs (26 atoms, spin-polarised): 49 s (192 k-points) and 2.6 min (320 k-points) on 16 vCPUs (AMD EPYC)."]}}